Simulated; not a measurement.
{"formula": "Na2MnP5O15", "space_group": "P2_1/m", "property": "Bader charges", "method": {"name": "r²SCAN+U (U = 1.7 eV on Mn), with Bader's analysis of the density", "program": "our DFT code", "known_error": "In our tests on over 100 crystals, our DFT code's and VASP's mean charges of an element differed by 0.01 e in the median, and by about 0.3 e at most, in perchlorates, where our DFT code's match a calculation with all the electrons."}, "notes": ["Sites are numbered by element in the order of the structure's list, and are given only where an element's atoms differ by 0.05 e or more.", "A Bader charge is not an oxidation state: in a salt it's usually smaller, and in an alloy it also counts how the atoms share the space.", "Our own script averages the atoms' charges, and gives any maximum of the density on a bond between two like atoms of a non-metal or metalloid to those atoms.", "The remaining notes are on the crystal's structure and ground state.", "In our tests on oxides, the gap in r²SCAN with a U missed measured ones by 0.5 eV on average, and was about as often too wide as too narrow.", "r²SCAN+U can choose the wrong magnetic order, or give one to a crystal that really has none."], "values": {"mean_charges_e": {"Na": 0.91, "Mn": 1.97, "P": 3.88, "O": -1.55}, "charges_of_unlike_sites_e": {"P1": 3.84, "P2": 3.88, "P3": 3.9, "O1": -1.57, "O2": -1.6, "O3": -1.55, "O4": -1.47, "O5": -1.6, "O6": -1.46, "O7": -1.55, "O8": -1.61, "O9": -1.55}, "mean_basin_volumes_Å3": {"Na": 9.1, "Mn": 7.8, "P": 2.9, "O": 16.6}}, "structure": {"cell": {"a": 5.205, "b": 13.519, "c": 8.769, "beta": 103.49}, "sites": [["Na", "4f", 0.4241, 0.1097, 0.3713], ["Mn", "2a", 0, 0, 0], ["P", "2e", 0.9553, 0.25, 0.4937], ["P", "4f", 0.1504, 0.0777, 0.6895], ["P", "4f", 0.4809, 0.6401, 0.0129], ["O", "2e", 0.215, 0.25, 0.4523], ["O", "2e", 0.4925, 0.25, 0.0418], ["O", "2e", 0.7039, 0.25, 0.3737], ["O", "4f", 0.0101, 0.0112, 0.7832], ["O", "4f", 0.0604, 0.6582, 0.388], ["O", "4f", 0.1936, 0.6225, 0.0087], ["O", "4f", 0.2843, 0.0296, 0.5787], ["O", "4f", 0.3604, 0.1442, 0.8103], ["O", "4f", 0.3844, 0.0762, 0.0834]], "relaxed_in": "r²SCAN+U (U = 1.7 eV on Mn)", "starting_structure": "a measured one from the Crystallography Open Database"}, "ground_state": {"method": "r²SCAN+U", "program": "our DFT code", "energy_above_hull_meV_per_atom": 0, "magnetic_order": "antiferromagnetic"}, "notes_on_the_results": {"notes": ["The basins leave out 3% of the cell, where the density is under 0.001 electrons per bohr³."]}, "run_times": {"this_property": ["Our DFT code, r²SCAN+U single point with Bader charges (92 atoms, 40 k-points, spin-polarised): 2.9 min on 16 vCPUs (AMD EPYC)."]}}